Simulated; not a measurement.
{"material": "amorphous SiO₂/largely crystalline HfO₂ with an oxide layer of 75% V and 25% Nb", "family": "dipole layers between amorphous silica and largely crystalline hafnia", "design": {"dopant": "V", "codopant": "Nb", "share": 25}, "added_cations_1e14_per_cm2": {"Nb": 1.81, "V": 5.44}, "method": "Learned potentials made this structure. NEP89 quenched the two films, and PET-MAD relaxed them, and then, with every mass set to 25 u, melted the middle of the stack at 5000 K, held it at 3200 K for 4.5 ps, cooled it to 1400 K in 9 ps and then to 100 K, and relaxed it. r²SCAN at 500 eV (PAW, Γ point, dipole correction) then relaxed it for up to 12 steps, towards 0.12 eV/Å. Atoms tagged 0 stayed where the potentials put them, and those tagged 2 moved as one body. The undoped stacks' and crystalline oxides' values were calculated beforehand in the DFT code, with the same PAW files. A threshold shift is the vacuum step of a blank, which is the same stack with a layer of HfO₂, less this stack's.", "check_against_measurements": "This method missed its check: for six elements, differences between mean shifts were 0.32 V off, where 0.25 was allowed and predicting no change gives 0.44. That supports a large change's direction, and not its size. The other quantities are unchecked. No measured shift was compared for Nb. No measured shift was compared for V.", "limits": "There is no silicon channel, gate metal or fixed charge, and the layer was put at the interface by hand. The potentials have no explicit long-range electrostatics. PET-MAD's energies favour large dipoles more than r²SCAN's do, so it probably exaggerates differences between layers. The slab's free faces can set its gap. The melt's height is fixed by an assumed volume for each oxide, which the added thickness mostly repeats.", "note": "This is one small glass. Its step scatters from glass to glass by 0.6 to 1.2 V, depending on the layer, so only the mean of many is a prediction. A state's shares are as the DFT code divides it among the atoms, and another division would give other shares.", "zero_of_the_shifts": "The blank only adds HfO₂ to HfO₂, which should shift nothing, yet its vacuum step lies 0.26 ± 0.05 V from that of the stack with no layer, for an unknown cause. So the zero of these shifts is unsure by about that much, and those from the blank were mostly more negative than the measured ones.", "threshold_shift_of_all_cells_V": {"mean": -0.271, "standard_error": 0.072, "cells": 125, "mean_from_the_stack_with_no_layer": -0.012}, "r2SCAN": {"vacuum_step_hafnia_less_silica_eV": -1.613, "slab_gap_eV": 2.49, "highest_filled_state_shares": {"Si": 0.0, "O": 0.95, "Hf": 0.05, "Nb": 0.0, "V": 0.0}, "lowest_empty_state_shares": {"Si": 0.01, "O": 0.25, "Hf": 0.01, "Nb": 0.01, "V": 0.73}, "threshold_shift_V": -0.3, "largest_force_left_eV_per_angstrom": 0.111, "dopants": {"Nb": {"effective_coordination_number": 4.13, "oxygen_bond_angstrom": 1.876, "share_of_its_oxygens_on_Si": 0.0, "share_of_its_oxygens_on_Hf": 0.56}, "V": {"effective_coordination_number": 3.53, "oxygen_bond_angstrom": 1.713, "share_of_its_oxygens_on_Si": 0.11, "share_of_its_oxygens_on_Hf": 0.26}}, "Si_O_Si_bridges": 47, "oxygens_on_one_Si": 2, "O_O_bonds": 0}, "structure_from_the_learned_potentials": {"cell_angstrom": [10.5, 10.5, 30.0], "elements": "Si Si O O O O Si Si O Si Si Si O O Si O O O O O Si Si Si O Si Si O O Si Si O Si O O O O O Si Si O O O O O O O O O O O Si O Si O O O Si O O O Si O O O O O O O O Si Si O O O O O O O O Hf Hf O Hf Hf O O Hf O O Hf Hf O O O Hf O O O O O O O Hf O O Hf Hf Hf Hf O O Hf Hf O O O Hf Hf O O O O O O Hf O O Hf Hf O O O O Hf O O Hf O O O Hf O Hf O O Nb V O O O O V O V O O O O O O O O Nb O V O O O V V O O", "tags": "0101000101110111110101010110000011101111000110111011010110100001100110101222221122222221122112121212111111122221122122211121221212122111112211111111111111111111111111111111", "positions_angstrom": [[0.085, 1.847, 6.302], [1.05, 8.148, 9.342], [5.733, 1.923, 8.964], [1.337, 2.512, 11.274], [9.48, 2.924, 5.671], [9.494, 8.159, 6.242], [8.336, 3.964, 6.298], [1.164, 9.252, 12.278], [6.788, 7.422, 6.012], [2.954, 2.705, 11.176], [6.926, 1.853, 10.038], [3.816, 0.018, 12.348], [6.843, 3.628, 5.723], [3.304, 6.508, 11.57], [4.518, 7.557, 11.283], [3.357, 3.873, 12.23], [5.859, 6.969, 11.955], [7.593, 9.99, 13.02], [8.656, 5.58, 6.193], [8.277, 7.482, 12.863], [0.212, 9.227, 6.593], [0.196, 3.692, 11.33], [4.4, 2.756, 8.569], [9.436, 3.388, 12.322], [8.275, 7.118, 6.674], [8.725, 7.353, 9.777], [1.439, 8.936, 10.714], [4.267, 8.167, 5.23], [3.259, 9.254, 5.981], [3.869, 7.798, 8.349], [1.657, 8.867, 5.869], [5.261, 3.991, 5.984], [7.687, 8.554, 18.754], [8.04, 6.161, 10.633], [10.088, 9.598, 12.486], [4.216, 2.88, 5.359], [4.212, 9.051, 11.812], [6.594, 0.73, 12.725], [7.35, 6.362, 12.098], [3.492, 3.303, 9.765], [1.594, 2.156, 5.753], [10.28, 0.24, 6.106], [2.362, 7.375, 8.777], [4.758, 7.778, 9.693], [1.067, 9.848, 15.301], [8.092, 7.309, 8.294], [8.383, 1.55, 9.378], [3.702, 1.284, 11.326], [7.142, 3.248, 10.846], [3.715, 9.208, 7.551], [7.797, 3.44, 12.334], [8.439, 8.742, 10.62], [5.203, 6.975, 5.91], [7.293, 4.909, 12.806], [8.313, 3.641, 7.878], [6.519, 0.716, 11.099], [8.596, 8.975, 12.251], [0.012, 2.103, 7.903], [10.334, 7.126, 9.663], [4.516, 6.73, 7.349], [3.172, 1.799, 6.03], [5.078, 5.465, 5.284], [3.427, 1.845, 7.641], [1.046, 5.028, 11.78], [10.024, 3.726, 9.855], [3.462, 0.288, 5.473], [4.916, 3.97, 7.596], [4.844, 4.895, 15.161], [5.084, 0.455, 13.308], [9.313, 2.744, 8.772], [2.565, 5.297, 12.372], [0.502, 9.185, 8.211], [0.423, 2.515, 20.917], [4.322, 4.324, 22.957], [1.846, 2.568, 24.714], [4.655, 6.074, 24.768], [9.905, 2.566, 24.769], [1.846, 6.071, 24.715], [8.197, 2.572, 21.131], [9.567, 5.865, 19.331], [3.212, 9.57, 23.241], [7.095, 9.572, 24.713], [5.8, 7.82, 24.343], [0.548, 4.316, 24.344], [4.322, 0.822, 22.958], [1.795, 7.821, 22.756], [0.548, 7.817, 24.343], [2.736, 7.626, 19.153], [2.819, 4.295, 19.126], [0.551, 0.817, 24.344], [8.463, 9.569, 23.241], [6.151, 3.017, 16.437], [5.645, 2.637, 20.882], [9.575, 0.818, 22.956], [4.228, 2.656, 19.355], [7.045, 7.817, 22.756], [2.906, 9.451, 21.045], [1.846, 9.569, 24.714], [0.339, 0.862, 19.059], [7.096, 6.072, 24.716], [4.157, 5.925, 17.228], [5.268, 7.7, 19.143], [6.766, 4.375, 20.637], [1.949, 7.281, 15.984], [8.26, 4.278, 19.31], [1.433, 7.779, 20.682], [1.54, 4.227, 20.705], [3.211, 6.073, 23.242], [5.798, 0.82, 24.344], [4.654, 9.57, 24.768], [7.093, 2.569, 24.713], [3.916, 9.337, 19.095], [9.493, 9.633, 19.46], [9.906, 6.067, 24.766], [1.795, 4.32, 22.758], [5.592, 9.783, 20.446], [8.462, 2.567, 23.242], [8.462, 6.068, 23.241], [4.652, 2.573, 24.77], [8.155, 6.31, 20.848], [0.968, 2.11, 16.829], [0.327, 4.11, 18.872], [9.572, 4.316, 22.958], [8.778, 5.327, 14.921], [3.212, 2.572, 23.241], [7.045, 0.819, 22.757], [2.963, 2.634, 21.102], [5.797, 4.321, 24.345], [9.444, 2.538, 19.46], [7.042, 4.321, 22.758], [0.41, 5.902, 20.864], [1.795, 0.822, 22.757], [9.573, 7.819, 22.954], [6.698, 7.915, 20.596], [7.282, 0.371, 16.389], [2.926, 5.998, 21.12], [6.786, 0.889, 20.656], [9.831, 7.733, 15.222], [4.324, 7.822, 22.955], [9.905, 9.567, 24.768], [1.703, 0.784, 20.667], [1.874, 4.666, 16.365], [4.137, 6.062, 19.419], [8.593, 2.524, 17.451], [1.371, 7.958, 13.276], [0.855, 0.19, 17.056], [1.918, 3.511, 17.451], [5.441, 4.397, 18.896], [9.369, 6.185, 17.355], [5.066, 9.495, 17.345], [3.351, 0.847, 19.408], [7.072, 1.881, 17.272], [5.974, 1.571, 18.648], [5.5, 4.762, 16.713], [8.27, 0.804, 19.297], [4.285, 7.452, 14.827], [7.23, 7.947, 15.84], [2.224, 9.822, 17.826], [2.585, 5.611, 13.961], [8.128, 9.501, 21.12], [3.486, 2.812, 17.354], [0.435, 9.633, 20.914], [6.837, 9.168, 17.122], [7.213, 2.173, 13.205], [0.935, 8.153, 14.975], [5.627, 6.043, 20.906], [10.328, 7.773, 19.342], [6.879, 5.63, 16.741], [3.474, 6.226, 15.373], [8.562, 6.524, 15.915], [9.766, 9.789, 17.395], [2.252, 10.349, 12.817]]}, "structure_after_r2SCAN": {"cell_angstrom": [10.5, 10.5, 30.0], "elements": "Si Si O O O O Si Si O Si Si Si O O Si O O O O O Si Si Si O Si Si O O Si Si O Si O O O O O Si Si O O O O O O O O O O O Si O Si O O O Si O O O Si O O O O O O O O Si Si O O O O O O O O Hf Hf O Hf Hf O O Hf O O Hf Hf O O O Hf O O O O O O O Hf O O Hf Hf Hf Hf O O Hf Hf O O O Hf Hf O O O O O O Hf O O Hf Hf O O O O Hf O O Hf O O O Hf O Hf O O Nb V O O O O V O V O O O O O O O O Nb O V O O O V V O O", "tags": "0101000101110111110101010110000011101111000110111011010110100001100110101222221122222221122112121212111111122221122122211121221212122111112211111111111111111111111111111111", "positions_angstrom": [[0.085, 1.847, 6.302], [1.041, 8.13, 9.34], [5.733, 1.923, 8.964], [1.316, 2.42, 11.238], [9.48, 2.924, 5.671], [9.494, 8.159, 6.242], [8.336, 3.964, 6.298], [1.15, 9.115, 12.347], [6.788, 7.422, 6.012], [2.937, 2.582, 11.167], [6.923, 1.826, 10.035], [3.786, -0.102, 12.354], [6.843, 3.628, 5.723], [3.328, 6.357, 11.61], [4.509, 7.441, 11.294], [3.35, 3.704, 12.268], [5.87, 6.866, 11.93], [7.568, 9.909, 13.0], [8.656, 5.58, 6.193], [8.268, 7.394, 12.887], [0.212, 9.227, 6.593], [0.195, 3.61, 11.343], [4.4, 2.756, 8.569], [9.436, 3.284, 12.328], [8.275, 7.118, 6.674], [8.734, 7.301, 9.773], [1.404, 8.851, 10.763], [4.267, 8.167, 5.23], [3.259, 9.254, 5.981], [3.869, 7.798, 8.349], [1.657, 8.867, 5.869], [5.261, 3.991, 5.984], [7.8, 8.206, 18.969], [8.068, 6.097, 10.632], [10.081, 9.467, 12.577], [4.216, 2.88, 5.359], [4.182, 8.912, 11.876], [6.579, 0.656, 12.7], [7.364, 6.278, 12.092], [3.503, 3.247, 9.797], [1.594, 2.156, 5.753], [10.28, 0.24, 6.106], [2.362, 7.375, 8.777], [4.731, 7.736, 9.711], [1.06, 9.534, 15.476], [8.092, 7.309, 8.294], [8.384, 1.546, 9.375], [3.628, 1.129, 11.295], [7.124, 3.202, 10.875], [3.715, 9.208, 7.551], [7.8, 3.36, 12.354], [8.457, 8.674, 10.646], [5.203, 6.975, 5.91], [7.33, 4.84, 12.828], [8.313, 3.641, 7.878], [6.518, 0.666, 11.076], [8.59, 8.882, 12.277], [0.012, 2.103, 7.903], [10.339, 7.08, 9.626], [4.516, 6.73, 7.349], [3.172, 1.799, 6.03], [5.078, 5.465, 5.284], [3.427, 1.845, 7.641], [1.062, 4.916, 11.851], [10.018, 3.711, 9.873], [3.462, 0.288, 5.473], [4.916, 3.97, 7.596], [4.784, 4.47, 15.362], [5.065, 0.382, 13.273], [9.313, 2.744, 8.772], [2.595, 5.146, 12.426], [0.502, 9.185, 8.211], [0.52, 2.19, 21.124], [4.412, 4.002, 23.158], [1.936, 2.247, 24.916], [4.744, 5.752, 24.97], [9.994, 2.244, 24.97], [1.936, 5.749, 24.916], [8.294, 2.242, 21.329], [9.67, 5.546, 19.515], [3.302, 9.249, 23.443], [7.184, 9.25, 24.914], [5.89, 7.498, 24.544], [0.638, 3.994, 24.545], [4.412, 0.5, 23.159], [1.884, 7.499, 22.957], [0.637, 7.495, 24.544], [2.836, 7.308, 19.35], [2.92, 3.973, 19.33], [0.64, 0.495, 24.545], [8.552, 9.248, 23.442], [6.269, 2.717, 16.627], [5.739, 2.317, 21.077], [9.664, 0.496, 23.158], [4.339, 2.335, 19.546], [7.135, 7.495, 22.957], [3.012, 9.14, 21.225], [1.936, 9.247, 24.916], [0.459, 0.531, 19.252], [7.186, 5.75, 24.917], [4.206, 5.614, 17.416], [5.355, 7.378, 19.362], [6.868, 4.053, 20.834], [2.047, 7.019, 16.044], [8.384, 3.949, 19.531], [1.537, 7.452, 20.878], [1.638, 3.899, 20.908], [3.301, 5.751, 23.443], [5.887, 0.498, 24.545], [4.744, 9.248, 24.969], [7.182, 2.247, 24.914], [4.02, 9.017, 19.262], [9.599, 9.292, 19.675], [9.995, 5.746, 24.967], [1.884, 3.998, 22.96], [5.699, 9.479, 20.627], [8.551, 2.245, 23.444], [8.552, 5.746, 23.442], [4.742, 2.251, 24.971], [8.253, 5.997, 21.027], [1.154, 1.78, 17.046], [0.453, 3.775, 19.048], [9.662, 3.994, 23.159], [8.792, 4.959, 15.083], [3.302, 2.25, 23.442], [7.134, 0.497, 22.958], [3.067, 2.308, 21.293], [5.887, 3.999, 24.546], [9.556, 2.207, 19.658], [7.132, 4.0, 22.96], [0.503, 5.566, 21.05], [1.884, 0.5, 22.958], [9.663, 7.497, 23.155], [6.791, 7.595, 20.798], [7.4, 0.081, 16.565], [3.021, 5.68, 21.317], [6.898, 0.57, 20.854], [9.9, 7.337, 15.37], [4.413, 7.5, 23.156], [9.994, 9.246, 24.969], [1.812, 0.463, 20.858], [1.942, 4.364, 16.526], [4.237, 5.745, 19.622], [8.716, 2.204, 17.665], [1.363, 7.806, 13.336], [0.936, -0.134, 17.249], [2.039, 3.228, 17.63], [5.546, 4.082, 19.092], [9.413, 5.803, 17.526], [5.236, 9.171, 17.564], [3.45, 0.538, 19.562], [7.188, 1.58, 17.45], [6.118, 1.275, 18.84], [5.5, 4.425, 16.898], [8.389, 0.47, 19.506], [4.464, 7.07, 15.016], [7.349, 7.642, 16.043], [2.319, 9.48, 17.972], [2.649, 5.414, 14.028], [8.226, 9.177, 21.326], [3.66, 2.628, 17.522], [0.544, 9.309, 21.118], [7.011, 8.871, 17.322], [7.206, 2.086, 13.207], [0.97, 7.859, 15.065], [5.724, 5.711, 21.113], [10.449, 7.443, 19.526], [6.876, 5.316, 16.855], [3.537, 5.903, 15.501], [8.603, 6.153, 16.086], [9.84, 9.472, 17.605], [2.242, 10.21, 12.886]]}, "run_times": ["melt and quench of 2 cells with the learned potential PET-MAD, 64 runs (172 atoms): 3,737 to 7,446 s each on 4 vCPUs (AMD EPYC, Intel Xeon).", "r²SCAN relaxation, 128 runs (172 atoms): 113 to 1,363 s each on 16 vCPUs (AMD EPYC, Intel Xeon).", "HSE06 single point, 4 runs (172 atoms): 660 to 1,230 s each on 16 vCPUs (AMD EPYC, Intel Xeon)."]}